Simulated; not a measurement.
{"formula": "K2LiNbS4", "space_group": "P-1", "property": "relaxed structure and formation energy", "method": {"name": "r²SCAN+rVV10", "program": "dft"}, "notes": ["A learned potential took the relaxation's first steps, and DFT finished it. No distortion of lower symmetry was looked for, except any that an order of spins or orbitals brings, so the crystal may be unstable against one.", "The hull is built from a list of measured and predicted phases of these elements, in the same method. Most of those were relaxed by a learned potential and then loosely by DFT, which in a few left the potential's cell as it was.", "In our tests the cohesive energies of 22 transition metals missed by 0.4 eV per atom on average, and a compound carries its elements' errors in proportion.", "A label such as K1 counts that element's sites, in the structure's order.", "The formation energy is relative to bcc K, bcc Li, bcc Nb and orthorhombic S₈.", "Our list of phases has no other structure of this formula, so none was compared.", "The gap in r²SCAN+rVV10 is typically 20 to 30% too narrow, by our tests."], "values": {"formation_energy_eV_per_atom": -1.419, "energy_above_hull_meV_per_atom": 3, "cohesive_energy_eV_per_atom": 4.24, "band_gap_eV": 2.58, "gap_is_direct": true, "least_direct_gap_eV": 2.58, "density_g_per_cm3": 2.44, "volume_Å3_per_atom": 26.04, "magnetic_order": "none", "dimensions_of_bonding": 3, "is_polar": false, "nearest_neighbours_Å": {"Nb–S": 2.26, "Li–S": 2.36, "K–S": 3.14}, "neighbours": {"K1, K2 and K4": "8 S at 3.14 to 3.72 Å [more S from 4.42 Å]", "K3": "7 S at 3.28 to 3.62 Å [1 more S at 4.06 Å]", "Li1": "5 S at 2.47 to 2.77 Å [LiS₅ trigonal bipyramid]", "Li2": "4 S at 2.36 to 2.45 Å [LiS₄, with angles of 95 to 122°]", "Nb1 and Nb2": "4 S at 2.26 to 2.29 Å [NbS₄ tetrahedron, angles 104 to 114°]", "S1 and S8": "1 Nb at 2.27 to 2.28 Å, 2 Li at 2.52 to 2.77 Å and 3 K at 3.29 to 3.68 Å", "S2, S4 and S6": "1 Nb at 2.26 to 2.28 Å, 1 Li at 2.36 to 2.47 Å and 4 K at 3.25 to 3.72 Å", "S3 and S5": "1 Nb at 2.26 Å and 5 K at 3.14 to 3.62 Å", "S7": "1 Nb at 2.29 Å, 2 Li at 2.43 and 2.45 Å and 3 K (1 at 3.30, 1 at 3.41 and 1 at 3.44 Å)"}, "shortest_distances_of_other_pairs_Å": {"Li–Li": 3.03, "Li–Nb": 3.04, "K–Li": 3.75, "K–Nb": 3.89, "K–K": 3.93}, "lowest_mixture_of_other_formulas": [{"formula": "K3NbS4", "space_group": "Pnma", "share_of_atoms": 0.667, "formation_energy_eV_per_atom": -1.453, "structure_is_from": "the Materials Project"}, {"formula": "Li3NbS4", "space_group": "I-43m", "share_of_atoms": 0.333, "formation_energy_eV_per_atom": -1.359, "structure_is_from": "the Materials Project"}], "energy_above_that_mixture_meV_per_atom": 3}, "structure": {"cell": {"a": 6.882, "b": 11.035, "c": 11.601, "alpha": 72.39, "beta": 88.27, "gamma": 82.88}, "sites": [["K", "2i", 0.1691, 0.0937, 0.2626], ["K", "2i", 0.2523, 0.6376, 0.7187], ["K", "2i", 0.2505, 0.1579, 0.8611], ["K", "2i", 0.2576, 0.6512, 0.3474], ["Li", "2i", 0.2593, 0.4707, 0.065], ["Li", "2i", 0.334, 0.9903, 0.5898], ["Nb", "2i", 0.2688, 0.2807, 0.4887], ["Nb", "2i", 0.2835, 0.7724, 0.9903], ["S", "2i", 0.02, 0.6709, 0.978], ["S", "2i", 0.041, 0.1428, 0.5425], ["S", "2i", 0.2214, 0.9023, 0.1085], ["S", "2i", 0.2396, 0.3837, 0.2876], ["S", "2i", 0.2464, 0.4145, 0.6039], ["S", "2i", 0.3629, 0.8865, 0.8], ["S", "2i", 0.4379, 0.8479, 0.4699], ["S", "2i", 0.4711, 0.3831, 0.9211]], "relaxed_in": "r²SCAN+rVV10", "before_relaxation": {"source": "a guess, made by putting other elements into another crystal's structure, and relaxing or resizing it with learned potentials", "space_group": "P-1", "cell": {"a": 6.955, "b": 11.099, "c": 11.69, "alpha": 72.4, "beta": 88.39, "gamma": 83.65}, "sites": [["K", "2i", 0.1764, 0.0931, 0.2619], ["K", "2i", 0.2489, 0.6328, 0.7219], ["K", "2i", 0.2507, 0.1579, 0.8636], ["K", "2i", 0.2549, 0.651, 0.3496], ["Li", "2i", 0.2545, 0.4696, 0.0659], ["Li", "2i", 0.3282, 0.9912, 0.588], ["Nb", "2i", 0.2732, 0.2805, 0.4869], ["Nb", "2i", 0.2798, 0.7726, 0.9886], ["S", "2i", 0.0192, 0.6682, 0.9781], ["S", "2i", 0.042, 0.1456, 0.5359], ["S", "2i", 0.2228, 0.8992, 0.1088], ["S", "2i", 0.2478, 0.3854, 0.2872], ["S", "2i", 0.251, 0.4107, 0.6042], ["S", "2i", 0.3483, 0.8891, 0.7983], ["S", "2i", 0.4391, 0.8474, 0.4716], ["S", "2i", 0.4726, 0.3781, 0.9295]]}}, "notes_on_the_results": {"notes": ["Through its 5 S, Li1 shares edges with 2 Li and 1 Nb, and corners with 3 Nb. Through its 4 S, Li2 shares edges with 1 Li and 1 Nb, and corners with 2 Nb. Through its 4 S, Nb1 shares an edge with 1 Li, and corners with 2 Li. Through its 4 S, Nb2 shares an edge with 1 Li, and corners with 3 Li. That count leaves out K.", "The relaxed crystal is itself among the listed phases, one built by analogy with a form of Rb₂LiNbS₄.", "No moments survive from a start with parallel spins.", "The band gap is direct, at Γ."], "on_the_method": {"known_error": "On compounds with a large volume per atom in our tests, it missed measured formation enthalpies by 0.06 eV per atom and volumes by 1.7% on average. Its competing phases and elements may have used any of our builds. Put on one zero, their energies agreed within 0.13 meV per atom in nine of ten, but about one magnetic run in fifty ended in another state."}}, "run_times": {"relaxation_and_ground_state": ["The learned potential PET-MAD, first guess at the structure, which DFT may not use (32 atoms): 20 s on 4 vCPUs (Intel Xeon).", "r²SCAN+rVV10 single point, 2 runs (32 atoms): 18 s (12 k-points, spin-polarised) and 25 s (54 k-points) on 16 vCPUs (Intel Xeon).", "r²SCAN+rVV10 relaxation (32 atoms, 12 k-points, 6 steps): 19 s on 16 vCPUs (Intel Xeon).", "r²SCAN+rVV10 single point with band energies, 2 runs (32 atoms, 12 k-points): 18 s (bands at 29 k-points) and 33 s (bands at 82 k-points) on 16 vCPUs (Intel Xeon).", "Together these used 31 vCPU-minutes."]}}